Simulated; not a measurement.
{"formula": "CuGa2AsTe2", "space_group": "I-4m2", "property": "dielectric response", "method": {"name": "r²SCAN perturbation theory for the field, and r²SCAN+rVV10 finite displacements for the vibrations, at 0 K", "program": "dft", "known_error": "In our tests against measurements, in r²SCAN, electronic permittivities over 5, in transition metals' compounds, were typically 16% too high (12 crystals), and static ones under 20 in those compounds were 13% off (10, mostly measured at room temperature)."}, "notes": ["In our tests on crystals that have gaps under 1.5 eV and no Pb or Bi, the electronic permittivity was up to 40% off.", "Our six compounds of Cu had electronic permittivities 15 to 38% too high.", "The indices and the reflectance, at normal incidence, hold well below the gap and above the vibrations, and the polarisability is by Clausius and Mossotti's relation. A single permittivity is a mean over directions, and the single index and the reflectance follow from the mean electronic permittivity. The principal indices are listed lowest first, and the birefringence is their spread.", "Tensors have x along a and y in the plane of a and b, and a Born tensor is that of the atom at its site's listed position, with a row for each direction of the field.", "The listed frequencies are harmonic, at Γ and transverse, with each degenerate set given once. Stability away from Γ wasn't calculated.", "The static permittivity is for a cell that keeps its shape, so it leaves out any part from a piezoelectric strain.", "The remaining notes are on the crystal's structure and ground state.", "The ground state's two gaps alone don't show whether spin–orbit coupling has inverted the bands.", "r²SCAN+rVV10 puts Cu's and Ag's filled d levels too high, so such a compound's gap is typically 0.6 to 1.1 eV too narrow, and can close.", "With spin–orbit coupling a gap in r²SCAN+rVV10 is usually too narrow, unless the bands are inverted, so it needn't be nearer the real one than the gap without."], "caution": "Some of these results are doubtful; see the notes after them.", "structure": {"cell": {"a": 4.14, "c": 17.763}, "sites": [["Cu", "2a", 0, 0, 0], ["Ga", "4e", 0, 0, 0.3266], ["As", "2c", 0, 0.5, 0.25], ["Te", "4f", 0, 0.5, 0.582]], "relaxed_in": "r²SCAN+rVV10", "starting_structure": "a calculated one, made by putting other elements into a structure from the Materials Project or the Crystallography Open Database and relaxing it with the learned potential PET-OMat"}, "values": {"static_permittivity": 14.2, "electronic_permittivity": 12.4, "ionic_permittivity": 1.79, "refractive_index": 3.52, "principal_refractive_indices": [3.48, 3.48, 3.586], "birefringence": 0.105, "reflectance_below_the_gap": 0.31, "electronic_polarisability_Å3_per_formula_unit": 28.8, "static_permittivity_tensor": [[14.2, 0, 0], [0, 14.2, 0], [0, 0, 14.1]], "electronic_permittivity_tensor": [[12.1, 0, 0], [0, 12.1, 0], [0, 0, 12.9]], "born_charges_e": [{"site": "Cu", "mean": 0.71, "tensor": [[0.75, 0, 0], [0, 0.75, 0], [0, 0, 0.64]]}, {"site": "Ga", "mean": 2.33, "tensor": [[2.37, 0, 0], [0, 2.5, 0], [0, 0, 2.11]]}, {"site": "As", "mean": -2.22, "tensor": [[-2.44, 0, 0], [0, -2.44, 0], [0, 0, -1.78]]}, {"site": "Te", "mean": -1.57, "tensor": [[-0.98, 0, 0], [0, -2.2, 0], [0, 0, -1.54]]}], "infrared_active_frequencies_cm-1": [54, 68, 143, 180, 186, 198, 244, 252], "permittivity_that_each_adds": [0.05, 0.04, 0.0, 0.1, 0.05, 0.53, 0.72, 0.31], "other_optical_frequencies_cm-1": [124, 238], "highest_polar_longitudinal_frequency_cm-1": 262}, "ground_state": {"method": "r²SCAN+rVV10", "program": "dft", "energy_above_hull_meV_per_atom": 17, "magnetic_order": "none"}, "notes_on_the_results": {"notes": ["The least direct gap is only 0.40 eV in r²SCAN, whose gaps are usually too narrow, so the electronic permittivity and the figures that follow from it may be too large. In our tests r²SCAN's ε∞ was 7% above measurement in GaAs, but 29% in Cu₂O, whose band edge has d states.", "Of the 1.79 that the ions add to the mean permittivity, 0.72 comes from the vibration at 244 cm⁻¹ (kinetic energy 55% As and 45% Ga), 0.53 from that at 198 cm⁻¹ (61% Ga and 37% Te) and 0.31 from that at 252 cm⁻¹ (55% Ga and 42% As). The polar vibrations' mean frequency, weighted by what each adds and taken over inverse squares, is 221 cm⁻¹. That leaves out those under 180 cm⁻¹, which together add only 0.09.", "The lowest optical vibration's kinetic energy is 46% Te, 27% Cu and 17% Ga, and the highest one's 55% Ga and 42% As.", "Spin–orbit coupling may invert the bands, and these values, which leave it out, could then be far off."]}, "run_times": {"this_property": ["r²SCAN+rVV10 finite-difference Γ-point phonons with their ground state (6 atoms, 243 k-points): 95 s on 16 vCPUs (AMD EPYC).", "r²SCAN DFPT permittivity and Born charges with their ground state (6 atoms, 243 k-points, 1,176-point non-uniform k-mesh for the field's response in a reduced basis): 2.6 min on 16 vCPUs (AMD EPYC).", "Together these used 67 vCPU-minutes."]}}